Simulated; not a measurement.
{"formula": "AcTiAsO2", "space_group": "Cmcm", "property": "orbital make-up of the electronic states", "method": {"name": "r²SCAN, with Löwdin's projections of the states", "program": "our DFT code", "known_error": "In our tests on 61 crystals, our DFT code and VASP agreed within 0.05 eV on a centre and 1 point on a share nine times in ten, but another choice of orbitals often changes a share by 10 to 60% of itself, and typically moves a centre by 0.1 eV, or by 0.3 for an early metal's d and 0.7 for a metal's p."}, "notes": ["Our DFT code projects the states on free atoms' orbitals, made orthogonal by Löwdin's method, and our own script averages over energy, so counts and shares are approximate.", "A shell's centre is the mean energy of the middle 80% of its filled states, over all its element's atoms, and its marks are the means around their 10% and 90% points. Its count includes its share of the bonds, so a formally empty shell has one too.", "What a shell has below the lowest energy that is counted, as in the 2s bands of N, O and F, is left out, so its count can be short.", "Energies are from the Fermi level, and states are counted down to −12 eV, or −17 for As 4s. A shell may have gaps between its marks, so its centre is a mean and needn't be a level. Weight in a distant band can pull a mark far out, and the centre too.", "Densities of states are of both spins, and are converged to about 5%, except beside narrow peaks and in dips. Those at the Fermi level are averaged over about 0.1 eV, so beside a steep edge they take in its tail.", "The rest of the states lies in shells that aren't named, such as most elements' outer s, or in no orbital, as between the atoms. Most metals' empty p shells aren't projected on, so their neighbours' counts and shares take in part of that weight.", "The d shell of Ac is wide enough to take in part of the neighbours' states, so its weight in the filled states and at the Fermi level can be too high.", "The f shell of Ac is empty in the free atom, so its count is mixed in from other states, and its weight in the filled states and at the Fermi level depends much on the projection.", "The values leave out spin–orbit coupling."], "caution": "The crystal's structure or ground state is in some doubt; see the notes after the results.", "values": {"filled_shells": {"Ac 6d": {"electrons_per_atom": 1.3, "centre_eV": -4.12, "lower_mark_eV": -8.1, "upper_mark_eV": -1.4}, "Ac 5f": {"electrons_per_atom": 0.5, "centre_eV": -3.53, "lower_mark_eV": -7.4, "upper_mark_eV": -1.2}, "Ti 3d": {"electrons_per_atom": 2.4, "centre_eV": -3.24, "lower_mark_eV": -5.7, "upper_mark_eV": -1.2}, "As 4s": {"electrons_per_atom": 1.6, "centre_eV": -10.45, "lower_mark_eV": -11.1, "upper_mark_eV": -9.0}, "As 4p": {"electrons_per_atom": 3.7, "centre_eV": -2.25, "lower_mark_eV": -4.4, "upper_mark_eV": -0.9}, "O 2p": {"electrons_per_atom": 4.7, "centre_eV": -3.93, "lower_mark_eV": -5.2, "upper_mark_eV": -2.4}}, "states_at_the_fermi_level_per_eV_per_atom": 0.011, "mean_states_per_eV_per_atom_in_ranges_from_the_fermi_level": {"−1.5 to 0 eV": 0.3, "−0.3 to 0 eV": 0.014, "0 to 0.3 eV": 0.046, "0 to 1.5 eV": 0.26}, "shares_at_the_fermi_level_percent": {"As 4p": 56, "Ti 3d": 32, "O 2p": 7, "Ac 5f": 2, "Ac 6d": 1, "the rest": 2}, "states_at_the_fermi_level_per_eV_per_atom_of_its_element": {"Ac 6d": 0.001, "Ac 5f": 0.001, "Ti 3d": 0.018, "As 4s": 0.0, "As 4p": 0.031, "O 2p": 0.002}}, "structure": {"cell": {"a": 3.886, "b": 11.998, "c": 7.273}, "sites": [["Ac", "4c", 0, 0.274, 0.25], ["Ti", "4a", 0, 0, 0], ["As", "4c", 0, 0.5437, 0.25], ["O", "8f", 0, 0.1544, 0.5483]], "relaxed_in": "r²SCAN", "starting_structure": "a calculated one from the Alexandria database"}, "ground_state": {"method": "r²SCAN", "program": "our DFT code", "energy_above_hull_meV_per_atom": 0, "magnetic_order": "none"}, "notes_on_the_results": {"notes": ["Within 1.5 eV of the Fermi level the density of states, per eV and atom and averaged over about 0.1 eV, is highest (0.89) at the upper end of that range. Within 1.5 eV of the Fermi level it is lowest (0.007) at −0.05 eV.", "The remaining notes are on the crystal's structure and ground state.", "The ground state's bands, in r²SCAN, touch or overlap only slightly, and that functional can close a real gap."]}, "run_times": {"this_property": ["Our DFT code, r²SCAN single point with density of states (10 atoms, 500 k-points, 2,916-point k-mesh for the density of states): 25 s on 16 vCPUs (AMD EPYC)."]}}